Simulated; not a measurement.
{"title": "Ligand's removal by a reducing agent's fragment, on bare Al(111): first SiH₃Cl dissociates at its bond to Cl; and in this step the two parts join again and leave", "sort": "ligand's removal by a reducing agent's fragment", "process": "Steps of this sort occur in the reducing step of a metal's deposition. These molecules and this surface are one of many combinations that were calculated for comparison, and need not be a working process.", "equation": "Cl* + SiH₃* → SiH₃Cl", "notation": "A star marks what is bound to the surface.", "surface": "bare Al(111), carrying the product of SiH₃Cl → SiH₃* + Cl*. Its Si atom is bonded to one Al of the face's own", "molecules": ["SiH₃Cl, chlorosilane"], "series": [{"series": "on several surfaces: first SiH₃Cl dissociates at its bond to Cl; and in this step the two parts join again and leave", "what_changes": "the surface", "here": "bare Al(111)"}, {"series": "on bare Al(111): first a precursor of Si dissociates at its bond to Cl; and in this step the two parts join again and leave", "what_changes": "the rest of the precursor", "here": "SiH₃Cl"}], "method": {"slab": "The slab was cut from the bulk crystal, with 4 atomic layers. The lowest 2 are held at the bulk's places. The cell has r²SCAN+rVV10's own lattice constants. For this record DFT relaxed all but the 32 held atoms of the slab's 69 (Al₆₄SiH₃Cl), in a periodic cell of 11.28 by 11.28 Å at 120° (1.10 nm²) that is 22.5 Å high.", "dft": "Plane-wave PAW DFT in our DFT code, with a cutoff of 510 eV (around which the plane waves fade out), a 3×3 mesh of k-points centred on Γ, Gaussian smearing of 0.2 eV and a dipole correction. Each gas is one molecule in a box, at the same cutoff. Structures were converged on r²SCAN+rVV10's own forces, to 0.03 eV/Å unless a doubt says otherwise, by our optimiser, in which a learned potential only chooses the next point. Each energy is then a single point with a search for lower electronic states, magnetic ones included. The values in rev-vdW-DF2 and RPBE are such single points on r²SCAN+rVV10's structures, and not those methods' own minima or saddles. RPBE has no dispersion term, so can put a state that dispersion binds, as it does a large adsorbed molecule, far too high.", "search": "Paths were searched with the potential PET-MAD (PET-MAD-S 1.6, learned from r²SCAN without spin), with D3(BJ) added. From 1 choice of reacting atoms it relaxed 198 poses with the bonds half made, tried to climb from 15 of them to saddles, and drove the bonds from 20 other starts, and found 20 paths, repeats included. A second learned potential made 71 further searches for saddles. 4 of the lowest paths were then tried in DFT. The record gives one that runs downhill from the gas if there is one, and otherwise the lowest, preferring those without side reactions. Each saddle has a negative curvature in DFT, and was followed down on both sides. A lower path, or another reaction altogether, may exist.", "zero_point_terms": "They are harmonic, from the vibrations of 7 atoms at and around the reacting bonds, with all the others held. Each is for r²SCAN+rVV10's own states, and needn't suit a method whose value is between others.", "warnings": "The optimiser's points go through the program's interface for dynamics, which can warn of a trajectory's energy whenever the search jumps to an unrelated structure. A real change of electronic state at a given structure shows against its single point, and is then listed as a doubt."}, "known_errors": ["This sort of step hasn't been checked against measurements. Where 17 of our saddles' energies from the gas were set against experiments, mostly for small molecules on silicon and metals, r²SCAN+rVV10 was off by 0.38 eV on average (70% of their mean size), and too low in 16. On the same structures the error was 0.30 eV (55%) in rev-vdW-DF2, 0.28 eV (51%) in RPBE.", "In 97 random steps of this kind, searched with one potential, a second search with twice the tries found a path more than 0.1 eV lower, or one with no barrier, in 16, where barriers averaged 0.9 eV. Three slower ones hadn't ended, and neither search can find a mechanism that wasn't among its routes.", "On our structures, mostly of non-metals, VASP's single points repeated 133 of r²SCAN+rVV10's barriers to 0.008 eV on average (1% of their mean size), and 159 reaction energies to 0.012 eV (1%). A finer k-mesh moved such values by under 0.01 eV on average (under 1%), and by 0.17 eV at most.", "Energies are electronic ones, extrapolated to no smearing, with no zero-point, thermal or entropy terms and no spin–orbit coupling. They hold for this slab and coverage, and the slab's size wasn't varied for this case."], "doubts": ["Some of these results are doubtful; see the notes after them."], "reacting_bonds": {"site_and_mechanism": "from neighbouring sites", "bonds_to_form": ["Si65–Cl69"], "bonds_free_to_break_or_stay": ["Si65–Al61", "Cl69–Al51"]}, "outcome": "5 saddles were found on the path.", "values": [{"quantity": "barrier", "definition": "The energy of saddle 5 less that of the surface before the step. It's the path's largest rise from a minimum to a later saddle.", "eV": {"r²SCAN+rVV10": 1.15, "rev-vdW-DF2": 1.11, "RPBE": 1.15}, "agreement": "The slab's 2 methods with dispersion span 0.04 eV, or 3% of r²SCAN+rVV10's value.", "zero_point_term_to_add_eV": {"r²SCAN+rVV10": -0.01}}, {"quantity": "reverse barrier", "definition": "The energy of saddle 5 less that of the path's end. It's the largest such rise on the way back from the path's end.", "eV": {"r²SCAN+rVV10": 0.74, "rev-vdW-DF2": 0.63, "RPBE": 0.87}, "agreement": "The slab's 2 methods with dispersion span 0.11 eV, or 15% of r²SCAN+rVV10's value.", "zero_point_term_to_add_eV": {"r²SCAN+rVV10": -0.06}}, {"quantity": "reaction energy", "definition": "The energy of the products apart less that of the surface before the step. It's negative where the step releases energy. The surface after was relaxed from this path's end, and may not be in its lowest form.", "eV": {"r²SCAN+rVV10": 0.66, "rev-vdW-DF2": 0.75, "RPBE": 0.17}, "agreement": "The slab's 2 methods with dispersion agree on the sign, and span 0.09 eV, or 14% of r²SCAN+rVV10's value. RPBE, without dispersion, has the same sign as r²SCAN+rVV10.", "zero_point_term_to_add_eV": {"r²SCAN+rVV10": 0.04}}, {"quantity": "reaction energy before anything leaves", "definition": "The energy of the path's end less that of the surface before the step.", "eV": {"r²SCAN+rVV10": 0.41, "rev-vdW-DF2": 0.48, "RPBE": 0.28}, "agreement": "The slab's 2 methods with dispersion agree on the sign, and span 0.07 eV, or 17% of r²SCAN+rVV10's value. RPBE, without dispersion, has the same sign as r²SCAN+rVV10.", "zero_point_term_to_add_eV": {"r²SCAN+rVV10": 0.05}}, {"quantity": "desorption energy of what leaves", "definition": "The energy of the products apart less that of the path's end. It includes the surface's relaxation afterwards, and no barrier to it was searched for.", "eV": {"r²SCAN+rVV10": 0.25, "rev-vdW-DF2": 0.27, "RPBE": -0.11}, "agreement": "The slab's 2 methods with dispersion agree on the sign, and span 0.02 eV, or 8% of r²SCAN+rVV10's value. RPBE, without dispersion, has the opposite sign to r²SCAN+rVV10.", "zero_point_term_to_add_eV": {"r²SCAN+rVV10": -0.01}}], "rate_constants": {"about": "log₁₀ of rates in s⁻¹ over one saddle at one site, by harmonic transition-state theory. Each takes its method's energies, and r²SCAN+rVV10's quantum vibrations of the atoms that the zero-point terms cover, with those under 50 cm⁻¹ raised to that. The spread is that of the methods with dispersion. It isn't the whole error, since tunnelling, other paths, anharmonic motion and the other atoms' entropy are left out. None is given where a barrier is too low for the theory, or from a molecule that the method binds by under 3kT. They haven't been checked against measurements, and aren't rates of growth or etching.", "tables": [{"of": "From the surface before the step over saddle 5.", "rates": [{"celsius": 100, "log10_per_second": {"r²SCAN+rVV10": -3.6, "rev-vdW-DF2": -3.0, "RPBE": -3.6}, "spread_in_decades": 0.6}, {"celsius": 200, "log10_per_second": {"r²SCAN+rVV10": -0.3, "rev-vdW-DF2": 0.1, "RPBE": -0.4}, "spread_in_decades": 0.4}, {"celsius": 300, "log10_per_second": {"r²SCAN+rVV10": 1.8, "rev-vdW-DF2": 2.2, "RPBE": 1.8}, "spread_in_decades": 0.4}, {"celsius": 400, "log10_per_second": {"r²SCAN+rVV10": 3.3, "rev-vdW-DF2": 3.6, "RPBE": 3.3}, "spread_in_decades": 0.3}]}, {"of": "Backwards from the path's end over saddle 5. The molecule can desorb instead, so this doesn't rank gases by how readily they react.", "rates": [{"celsius": 100, "log10_per_second": {"r²SCAN+rVV10": 3.0, "rev-vdW-DF2": 4.5, "RPBE": null}, "spread_in_decades": 1.5}, {"celsius": 200, "log10_per_second": {"r²SCAN+rVV10": 5.0, "rev-vdW-DF2": 6.2, "RPBE": null}, "spread_in_decades": 1.2}, {"celsius": 300, "log10_per_second": {"r²SCAN+rVV10": 6.3, "rev-vdW-DF2": 7.3, "RPBE": null}, "spread_in_decades": 1.0}, {"celsius": 400, "log10_per_second": {"r²SCAN+rVV10": 7.2, "rev-vdW-DF2": 8.0, "RPBE": null}, "spread_in_decades": 0.8}]}]}, "notes": ["Where two minima follow each other on the path, the saddle between them wasn't located. They can differ in conformation or in bonding.", "A separate search over sites and conformers found no product of this equation alone that lies more than 0.05 eV below this path's.", "rev-vdW-DF2's values are less sure, since the program warned of saddle 5 and the path's end (density in vacuum).", "RPBE's values are less sure, since the program warned of the path's end (density in vacuum)."], "states": {"about": "All of these are r²SCAN+rVV10's, unless a key names another method. An atom's number is its place in the cell, and a bonded neighbour is any atom within about 1.3 times the sum of the covalent radii, which at a saddle can be a mere contact. Energies count from the surface before the step, with any arriving gas far away. An imaginary wavenumber is from DFT's curvature along a direction that the optimiser's model gave, so its size is a lower limit. Stiff vibrations are the harmonic ones above 1300 cm⁻¹, of the atoms around the reacting bonds alone. Bader's charges are left out where their basins were doubtful, and on a slab with covalent bonds between like atoms, where their signs can mislead. Löwdin's are on another scale, and are too positive by the electrons that their orbitals miss, as their mean shows. Where a molecule has no bound empty level, its LUMO is a state of its box. The dipole is the whole cell's, and is positive where its positive end is on top.", "in_order": [{"state": "the surface before the step", "is": "a minimum", "energy_eV": 0.0, "lengths_Å": {"Si65–Cl69": 4.79, "Si65–Al61": 2.49, "Cl69–Al51": 2.19}, "stiff_vibrations_per_cm": [2158, 2170, 2172], "bonded_neighbours_Å": {"Al51": "Cl69 2.19, 9 Al at 2.85 to 3.09", "Al61": "Si65 2.49, 9 Al at 2.83 to 2.96", "Si65": "H66 1.49, H68 1.49, H67 1.49, Al61 2.49", "Cl69": "Al51 2.19"}, "loewdin_charges_e": {"Al51": 0.26, "Al61": -0.05, "Si65": 0.32, "Cl69": -0.32, "mean of all atoms": 0.05}, "work_function_eV": 4.79, "dipole_e_Å": -0.42}, {"state": "the path's start", "is": "a minimum", "energy_eV": 0.0, "lengths_Å": {"Si65–Cl69": 4.75, "Si65–Al61": 2.49, "Cl69–Al51": 2.19}}, {"state": "saddle 1", "is": "a saddle", "energy_eV": 0.23, "lengths_Å": {"Si65–Cl69": 3.7, "Si65–Al61": 2.76, "Cl69–Al51": 2.2}, "angles_deg": {"Al61–Si65–Cl69": 120, "Al51–Cl69–Si65": 84}, "imaginary_wavenumber_per_cm": 186, "stiff_vibrations_per_cm": [2134, 2154, 2175], "bonded_neighbours_Å": {"Al51": "Cl69 2.20, 9 Al at 2.84 to 3.07", "Al61": "Si65 2.76, 9 Al at 2.80 to 2.90", "Si65": "H68 1.49, H67 1.49, H66 1.50, Al62 2.73, Al61 2.76", "Cl69": "Al51 2.20"}, "loewdin_charges_e": {"Al51": 0.25, "Al61": 0.06, "Si65": 0.31, "Cl69": -0.32, "mean of all atoms": 0.05}, "work_function_eV": 4.61, "dipole_e_Å": -0.31, "other_bonds_since_the_reactants": "Al62–Si65 formed"}, {"state": "intermediate 1", "is": "a minimum", "energy_eV": 0.06, "lengths_Å": {"Si65–Cl69": 3.55, "Si65–Al61": 3.74, "Cl69–Al51": 2.2}, "other_bonds_since_the_reactants": "Al62–Si65 formed"}, {"state": "saddle 2", "is": "a saddle", "energy_eV": 0.13, "lengths_Å": {"Si65–Cl69": 3.57, "Si65–Al61": 3.07, "Cl69–Al51": 2.2}, "angles_deg": {"Al61–Si65–Cl69": 121, "Al51–Cl69–Si65": 83}, "imaginary_wavenumber_per_cm": 100, "stiff_vibrations_per_cm": [2015, 2154, 2185], "bonded_neighbours_Å": {"Al51": "Cl69 2.20, 9 Al at 2.83 to 3.06", "Al61": "9 Al at 2.79 to 2.88", "Si65": "H68 1.49, H67 1.49, H66 1.51, Al62 2.52", "Cl69": "Al51 2.20"}, "loewdin_charges_e": {"Al51": 0.25, "Al61": 0.1, "Si65": 0.33, "Cl69": -0.32, "mean of all atoms": 0.05}, "work_function_eV": 4.63, "dipole_e_Å": -0.32, "other_bonds_since_the_reactants": "Al62–Si65 formed"}, {"state": "intermediate 2", "is": "a minimum", "energy_eV": 0.11, "lengths_Å": {"Si65–Cl69": 3.62, "Si65–Al61": 2.85, "Cl69–Al51": 2.2}, "other_bonds_since_the_reactants": "Al61–H66 and Al62–Si65 formed"}, {"state": "saddle 3", "is": "a saddle", "energy_eV": 0.22, "lengths_Å": {"Si65–Cl69": 3.26, "Si65–Al61": 2.77, "Cl69–Al51": 2.21}, "angles_deg": {"Al61–Si65–Cl69": 134, "Al51–Cl69–Si65": 84}, "imaginary_wavenumber_per_cm": 163, "stiff_vibrations_per_cm": [1843, 2155, 2166], "bonded_neighbours_Å": {"Al51": "Cl69 2.21, 9 Al at 2.83 to 3.05", "Al61": "9 Al at 2.77 to 2.91, Si65 2.77", "Si65": "H68 1.49, H67 1.49, H66 1.55, Al50 2.74, Al62 2.74, Al61 2.77", "Cl69": "Al51 2.21"}, "loewdin_charges_e": {"Al51": 0.24, "Al61": 0.13, "Si65": 0.33, "Cl69": -0.32, "mean of all atoms": 0.05}, "work_function_eV": 4.5, "dipole_e_Å": -0.24, "other_bonds_since_the_reactants": "Al50–Si65 and Al62–Si65 formed"}, {"state": "intermediate 3", "is": "a minimum", "energy_eV": 0.12, "lengths_Å": {"Si65–Cl69": 3.56, "Si65–Al61": 2.86, "Cl69–Al51": 2.2}, "other_bonds_since_the_reactants": "Al50–Si65 formed"}, {"state": "saddle 4", "is": "a saddle", "energy_eV": 0.13, "lengths_Å": {"Si65–Cl69": 3.52, "Si65–Al61": 3.06, "Cl69–Al51": 2.2}, "angles_deg": {"Al61–Si65–Cl69": 122, "Al51–Cl69–Si65": 83}, "imaginary_wavenumber_per_cm": 90, "stiff_vibrations_per_cm": [2007, 2153, 2175], "bonded_neighbours_Å": {"Al51": "Cl69 2.20, 9 Al at 2.83 to 3.06", "Al61": "9 Al at 2.79 to 2.88", "Si65": "H67 1.49, H68 1.49, H66 1.52, Al50 2.52", "Cl69": "Al51 2.20"}, "loewdin_charges_e": {"Al51": 0.25, "Al61": 0.1, "Si65": 0.33, "Cl69": -0.32, "mean of all atoms": 0.05}, "work_function_eV": 4.63, "dipole_e_Å": -0.32, "other_bonds_since_the_reactants": "Al50–Si65 formed"}, {"state": "intermediate 4", "is": "a minimum", "energy_eV": 0.06, "lengths_Å": {"Si65–Cl69": 3.55, "Si65–Al61": 3.73, "Cl69–Al51": 2.2}, "other_bonds_since_the_reactants": "Al50–Si65 formed"}, {"state": "saddle 5", "is": "a saddle", "energy_eV": 1.15, "lengths_Å": {"Si65–Cl69": 2.28, "Si65–Al61": 3.92, "Cl69–Al51": 2.48}, "angles_deg": {"Al61–Si65–Cl69": 122, "Al51–Cl69–Si65": 100}, "imaginary_wavenumber_per_cm": 358, "stiff_vibrations_per_cm": [1967, 2204, 2227], "bonded_neighbours_Å": {"Al51": "Cl69 2.48, 9 Al at 2.82 to 2.94", "Al61": "9 Al at 2.78 to 2.86", "Si65": "H67 1.48, H68 1.48, H66 1.51, Cl69 2.28, Al50 2.99", "Cl69": "Si65 2.28, Al51 2.48"}, "loewdin_charges_e": {"Al51": 0.15, "Al61": 0.04, "Si65": 0.59, "Cl69": -0.18, "mean of all atoms": 0.05}, "work_function_eV": 4.19, "dipole_e_Å": -0.04, "other_bonds_since_the_reactants": "Al50–Si65 formed"}, {"state": "intermediate 5", "is": "a minimum", "energy_eV": 0.4, "lengths_Å": {"Si65–Cl69": 2.06, "Si65–Al61": 4.87, "Cl69–Al51": 3.5}}, {"state": "the path's end", "is": "a minimum", "energy_eV": 0.41, "lengths_Å": {"Si65–Cl69": 2.06, "Si65–Al61": 4.35, "Cl69–Al51": 3.82}, "stiff_vibrations_per_cm": [2227, 2239, 2247], "bonded_neighbours_Å": {"Al51": "9 Al at 2.82 to 2.83", "Al61": "9 Al at 2.82 to 2.83", "Si65": "H68 1.48, H66 1.48, H67 1.48, Cl69 2.06", "Cl69": "Si65 2.06"}, "loewdin_charges_e": {"Al51": 0.06, "Al61": 0.04, "Si65": 0.77, "Cl69": -0.24, "mean of all atoms": 0.05}, "work_function_eV": 4.01, "dipole_e_Å": 0.08}, {"state": "the surface after the step", "is": "a minimum", "bonded_neighbours_Å": {"Al51": "9 Al at 2.82 to 2.83", "Al61": "9 Al at 2.82 to 2.83"}, "loewdin_charges_e": {"Al51": 0.05, "Al61": 0.05, "mean of all atoms": 0.05}, "work_function_eV": 4.14, "dipole_e_Å": 0.0}, {"state": "the leaving gas", "is": "a molecule of SiH₃Cl", "lengths_Å": {"Si65–Cl69": 2.05}, "stiff_vibrations_per_cm": [2248, 2256, 2257], "bonded_neighbours_Å": {"Si65": "H66 1.48, H67 1.48, H68 1.48, Cl69 2.05", "Cl69": "Si65 2.05"}, "bader_charges_e": {"Si65": 2.85, "Cl69": -0.79}, "loewdin_charges_e": {"Si65": 0.8, "Cl69": -0.26, "mean of all atoms": 0.06}, "homo_lumo_gap_eV": {"r²SCAN+rVV10": 7.31}}]}, "structures": {"about": "Positions in Å of the reacting groups and the atoms that hold them, with the vacuum along +z. The slab is periodic in its plane, so two bonded atoms may be printed a cell apart. The minima and saddles are r²SCAN+rVV10's.", "the path's start": "Al50 4.25 -0.80 12.84; Al51 2.82 1.63 13.23; Al61 2.82 -3.26 13.10; Al62 1.39 -0.80 12.84; Si65 2.80 -3.13 15.59; H66 2.77 -4.49 16.20; H67 1.60 -2.40 16.09; H68 4.00 -2.43 16.11; Cl69 2.82 1.61 15.42", "saddle 1": "Al50 4.29 -0.79 12.83; Al51 2.82 1.61 13.22; Al61 2.80 -3.27 12.94; Al62 1.40 -0.85 12.96; Si65 2.39 -1.89 15.29; H66 2.31 -3.28 15.83; H67 1.29 -1.14 15.96; H68 3.69 -1.32 15.75; Cl69 2.83 1.78 15.41", "saddle 2": "Al50 4.28 -0.81 12.85; Al51 2.83 1.65 13.21; Al61 2.83 -3.29 12.88; Al62 1.39 -0.82 13.06; Si65 2.12 -1.59 15.35; H66 2.39 -3.08 15.29; H67 1.08 -1.42 16.40; H68 3.41 -1.04 15.85; Cl69 2.79 1.91 15.40", "saddle 3": "Al50 4.25 -0.80 12.90; Al51 2.82 1.66 13.21; Al61 2.81 -3.32 12.93; Al62 1.37 -0.79 12.90; Si65 2.81 -1.59 15.09; H66 2.82 -3.13 14.96; H67 1.59 -1.35 15.92; H68 4.00 -1.35 15.96; Cl69 2.80 1.66 15.42", "saddle 4": "Al50 4.25 -0.82 13.05; Al51 2.81 1.66 13.21; Al61 2.82 -3.30 12.88; Al62 1.37 -0.81 12.84; Si65 3.46 -1.57 15.33; H66 3.24 -3.07 15.28; H67 2.14 -1.05 15.77; H68 4.46 -1.36 16.42; Cl69 2.86 1.89 15.40", "saddle 5": "Al50 4.22 -0.80 12.93; Al51 2.82 1.64 13.04; Al61 2.82 -3.29 12.86; Al62 1.42 -0.82 12.88; Si65 3.33 -0.73 15.78; H66 4.16 -1.89 15.29; H67 1.93 -1.21 15.89; H68 3.91 -0.46 17.11; Cl69 2.95 1.50 15.52", "the path's end": "Al50 4.23 -0.82 12.89; Al51 2.82 1.63 12.89; Al61 2.82 -3.26 12.89; Al62 1.41 -0.81 12.88; Si65 2.44 -1.36 16.79; H66 3.40 -2.34 16.22; H67 1.14 -1.45 16.10; H68 2.27 -1.59 18.25; Cl69 3.19 0.53 16.53"}, "notes_on_the_results": {"doubts": ["The program warned of the electronic state or energy of intermediate 5 (density in vacuum).", "The program warned of the electronic state or energy of the path's end (density in vacuum)."]}, "run_times": ["search for the lowest product with the learned potential PET-MAD and D3(BJ), 2 runs (69 atoms): 102 to 382 s each on 16 vCPUs (AMD EPYC).", "first guesses at the step's saddles with the learned potential PET-MAD and D3(BJ), 2 runs (69 atoms): 287 to 627 s each on 16 vCPUs (AMD EPYC).", "relaxations with a learned potential, and not DFT, 2 runs (64 to 69 atoms): 4 to 44 s each on one shared H100.", "checks of the proposed structures with the learned potential PET-MAD and D3(BJ), 2 runs (69 atoms): 16 to 76 s each on 8 vCPUs (AMD EPYC, Intel Xeon).", "r²SCAN+rVV10 relaxation in our DFT code, with the learned potential PET-MAD choosing the steps, 9 runs (64 to 69 atoms): 23 to 151 s each on 16 vCPUs (AMD EPYC, Intel Xeon).", "r²SCAN+rVV10 single point in our DFT code, with a search for lower electronic states, 21 runs (64 to 69 atoms): 84 to 312 s each on 16 vCPUs (AMD EPYC, AMD EPYC 9755, Intel Xeon, Intel Xeon 6975P-C).", "r²SCAN+rVV10 relaxation of a molecule in our DFT code, with the learned potential PET-MAD choosing the steps, 2 runs (5 atoms): 15 to 27 s each on 8 vCPUs (AMD EPYC, Intel Xeon).", "r²SCAN+rVV10 single point of a molecule in our DFT code, with a search for lower electronic states, 2 runs (5 atoms): 16 to 26 s each on 8 vCPUs (AMD EPYC, AMD EPYC 9755).", "search for the step's paths with the learned potential PET-MAD and D3(BJ) (69 atoms): 2,264 s on 16 vCPUs (AMD EPYC).", "searches for saddles and their ends with a learned potential, and not DFT, 2 runs (69 atoms): 2 to 152 s each on one shared H100.", "r²SCAN+rVV10 search for saddles and their ends in our DFT code, with the learned potential PET-MAD choosing the steps (69 atoms): 8,169 s on 16 vCPUs (Intel Xeon).", "rev-vdW-DF2 single point of a molecule in our DFT code, with a search for lower electronic states (5 atoms): 15 s on 8 vCPUs (AMD EPYC 9755).", "RPBE single point of a molecule in our DFT code, with a search for lower electronic states (5 atoms): 8 s on 8 vCPUs (AMD EPYC 9755).", "rev-vdW-DF2 single point in our DFT code, with a search for lower electronic states (69 atoms): 141 s on 16 vCPUs (Intel Xeon).", "RPBE single point in our DFT code, with a search for lower electronic states (69 atoms): 84 s on 16 vCPUs (AMD EPYC 9755).", "rev-vdW-DF2 single points on 7 structures in our DFT code, with a search for lower electronic states (69 atoms): 1,564 s on 16 vCPUs (Intel Xeon).", "RPBE single points on 7 structures in our DFT code, with a search for lower electronic states (69 atoms): 521 s on 16 vCPUs (AMD EPYC).", "r²SCAN+rVV10 force constants by finite differences in our DFT code, 8 runs (64 to 69 atoms): 127 to 1,028 s each on 16 vCPUs (AMD EPYC, AMD EPYC 9755, Intel Xeon).", "r²SCAN+rVV10 force constants by finite differences in our DFT code (5 atoms): 94 s on 8 vCPUs (AMD EPYC 9755)."]}